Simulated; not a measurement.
{"formula": "Sc2AuS", "space_group": "Cmcm", "property": "optical response and colour of a metal", "method": {"name": "r²SCAN", "program": "dft", "known_error": "In our tests on 21 metals, its reflectance near 633 nm missed the measured one by 4 percentage points in the median, but by 19 to 28 in copper, TiN and AuAl₂, and in an earlier test by 38 in VN."}, "notes": ["The spectrum is that of independent particles, without local fields or spin–orbit coupling. The free electrons' damping isn't calculated, but taken as 0.1 eV. The transitions between bands are smeared by 0.1 eV, and their lifetimes, which would smooth peaks and dips, are left out.", "A reflectance is a flat surface's at normal incidence, and the colour is that of its mirror reflection in daylight. They and ε are means over polarisations. The film is free-standing and has that mean ε, and the sunlight is AM1.5G. The sphere is far smaller than the wavelength, and a value for a range is a mean over photon energy.", "r²SCAN puts the filled d bands of Au too high, so any transitions from them begin too low, in a true metal by some tenths of an eV.", "The lowest plasmon is taken as the first energy at which ε₁ rises through zero with an ε₂ under 2, or under 5 if that zero is sharp. The strongest peak of energy loss can lie far higher. Over 8 eV ε₁ often grazes zero, so the plasmon can be many eV wide, and another zero could have counted. Its energy hasn't been tested against measurement."], "values": {"unscreened_plasma_energy_of_free_electrons_eV": 3.62, "least_unscreened_plasma_energy_over_polarisations_eV": 1.85, "polarisation_of_plasmon_and_onset": "along a", "lowest_plasmon_eV": 11.77, "interband_onset_eV": null, "reflectance_percent": {"450 nm": 35, "550 nm": 44, "633 nm": 52, "650 nm": 52}, "permittivity_at_633_nm": {"ε1": -2.7, "ε2": 11}, "interband_ε2": {"0.5 eV": 78, "0.75 eV": 35, "1 eV": 20, "1.25 eV": 16, "1.5 eV": 13, "2 eV": 11, "3 eV": 6.0, "5 eV": 6.0}, "plasmonic_quality_−ε1/ε2_at_633_nm": 0.24, "colour_CIELAB": {"L*": 72, "a*": 5, "b*": 12, "C*": 13}, "sunlight_absorbed_by_an_opaque_piece_percent": 46, "daylight_through_a_10_nm_film_percent": 45, "width_of_hyperbolic_range_eV": 0.0, "absorption_of_a_small_sphere_in_water_um2_per_um3": {"400 to 700 nm": 27, "700 to 1350 nm": 8.3}, "mean_interband_ε2_from_800_to_2500_nm": 27}, "structure": {"cell": {"a": 3.681, "b": 21.236, "c": 3.926}, "sites": [["Sc", "4c", 0, 0.072, 0.25], ["Sc", "4c", 0, 0.3143, 0.25], ["Au", "4c", 0, 0.4518, 0.25], ["S", "4c", 0, 0.1928, 0.25]], "relaxed_in": "r²SCAN", "starting_structure": "a calculated one from the Alexandria database"}, "ground_state": {"method": "r²SCAN", "program": "dft", "energy_above_hull_meV_per_atom": 24, "magnetic_order": "none"}, "notes_on_the_results": {"notes": ["The free electrons' plasma energy is 3.62 eV (4.5 along a, 1.8 along b and 4.0 along c). The plasmon is given for light polarised along a, where the crystal conducts best. That polarisation's ε₁ first rises through zero at 2.56 eV, but with an ε₂ of 4.7 that is too damped to count as a plasmon. With such a loss a zero counts only if its width is under a fifth of its energy, and this one's width is 1.02 eV. The lowest zero that is sharp, or has little loss, is the plasmon at 11.77 eV.", "Up to 8 eV, the mean ε₂ of the transitions between bands has a local peak of 7.5 at 6.2 eV. For light polarised along a, the ε₂ of the transitions between bands is already over 1 at 0.3 eV, the lowest energy that is looked at, so no onset is given. A clear window, in which it stays under 1 just above the plasmon, is looked for only where the plasmon lies under 5 eV.", "At 633 nm, by axis, ε is −5.8 + 7.7i along a, −2.1 + 14i along b and −0.26 + 12i along c. Depending on the polarisation, it reflects 59% along a, 51% along b and 46% along c, a contrast of 13 points.", "The absorption of a small sphere of it in water has no strong, clear peak between 0.5 and 5 eV. The sphere's plasmon needs ε₁ near −3.5 and a small ε₂.", "From 6.70 eV to 7.59 eV, ε₁ is negative for one polarisation and positive for another, and that is the widest of several such stretches. But to count as hyperbolic it has to be larger in size than ε₂ in both, and no such range is 0.05 eV wide. Within that stretch it comes nearest at 6.88 eV, where ε is 0.14 + 6.2i along a, 0.94 + 7.3i along b and −1.0 + 7.8i along c."]}, "run_times": {"this_property": ["r²SCAN single point with independent-particle optics (8 atoms, 495 k-points, 115 bands, k·p interpolation between the k-points): 99 s on 4 vCPUs (AMD EPYC)."]}}